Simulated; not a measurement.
{"material": "amorphous Sb₁₀Ge₇Se₈₃", "nominal_atomic_percent": {"Ge": 7.0, "Sb": 10.0, "Se": 83.0}, "how_its_cells_were_made": "A learned potential (a NEP) cooled 6 melts of about 100 atoms (starting temperature 1200 K) at 0.7 K/ps, under 0.3 GPa, and another, PET-MAD, annealed them. VASP, in r²SCAN+rVV10 without spin, then relaxed each glass's atoms and volume at 0 K. The melts were cooled under a load, which was chosen to bring six trial glasses near their measured densities. So fast a quench leaves more disorder than a real glass has, and the composition may really crystallise or unmix.", "cell": "Number 4 of 6. One cell's values scatter about the glass's.", "atoms_in_the_cell": {"Ge": 7, "Sb": 10, "Se": 83}, "structure": {"method": "A learned potential's quench, last relaxed in r²SCAN+rVV10 by our DFT code.", "cubic_cell_side_angstrom": 14.495, "positions_angstrom": {"Ge": [[9.7, 13.28, 9.18], [14.14, 3.61, 0.67], [13.29, 8.69, 10.52], [3.78, 13.15, 0.08], [11.84, 14.45, 11.03], [11.55, 8.09, 7.46], [3.27, 10.05, 3.92]], "Sb": [[9.23, 7.83, 4.66], [13.58, 5.13, 6.25], [6.42, 9.79, 2.81], [2.33, 7.65, 9.69], [2.22, 1.97, 8.86], [12.46, 10.08, 4.48], [4.81, 11.33, 7.07], [11.41, 7.73, 0.96], [7.22, 8.76, 8.27], [4.64, 5.61, 11.69]], "Se": [[5.06, 9.89, 9.25], [3.47, 0.04, 2.03], [3.46, 1.96, 11.17], [4.35, 2.16, 7.34], [3.9, 10.77, 0.1], [7.7, 11.86, 12.06], [10.1, 6.39, 6.71], [1.56, 1.58, 5.26], [11.04, 10.27, 6.67], [3.36, 5.31, 9.38], [0.1, 10.24, 9.22], [5.73, 2.31, 10.56], [5.53, 1.19, 2.22], [1.15, 13.15, 7.37], [8.82, 7.61, 0.6], [4.9, 11.75, 3.64], [9.32, 2.98, 7.54], [0.8, 10.08, 12.76], [0.19, 1.34, 1.05], [8.87, 4.68, 2.08], [7.23, 8.52, 11.76], [6.8, 6.61, 10.4], [3.4, 4.14, 1.66], [5.72, 4.82, 1.04], [4.33, 8.22, 2.83], [1.56, 13.32, 13.6], [6.19, 10.36, 0.24], [11.48, 0.39, 0.09], [9.27, 8.27, 12.79], [0.87, 11.65, 11.04], [11.61, 10.35, 1.11], [12.97, 9.66, 12.68], [6.6, 3.01, 13.93], [3.46, 7.84, 12.04], [11.1, 8.16, 9.79], [2.46, 13.9, 9.21], [11.85, 4.26, 0.51], [12.12, 13.22, 13.04], [8.36, 13.34, 3.34], [9.47, 2.83, 3.36], [5.84, 0.96, 8.68], [11.61, 5.11, 12.79], [2.31, 13.79, 5.47], [8.71, 11.28, 10.06], [6.74, 0.56, 4.07], [0.05, 6.72, 10.71], [4.02, 4.12, 3.9], [11.83, 3.41, 3.44], [13.4, 1.73, 10.85], [7.84, 4.31, 12.41], [0.26, 12.29, 2.81], [1.19, 10.16, 2.68], [10.06, 3.57, 11.99], [2.98, 9.64, 6.22], [5.66, 6.71, 14.3], [8.12, 13.28, 1.05], [0.76, 6.85, 1.76], [7.58, 3.77, 6.05], [13.79, 1.44, 5.71], [6.21, 7.25, 6.42], [7.11, 10.49, 6.25], [0.14, 6.65, 13.98], [11.41, 7.05, 3.45], [9.55, 0.58, 10.71], [5.41, 14.24, 13.22], [1.05, 4.53, 13.46], [9.17, 0.65, 0.03], [1.71, 4.97, 6.6], [13.26, 4.5, 8.76], [0.35, 4.68, 2.71], [12.07, 13.03, 9.14], [7.64, 6.13, 3.48], [12.63, 1.21, 3.61], [12.6, 2.2, 8.65], [5.51, 12.68, 11.48], [8.68, 13.64, 7.07], [6.0, 5.0, 7.23], [13.58, 12.42, 4.86], [2.97, 6.02, 4.9], [13.81, 7.67, 6.91], [1.46, 1.15, 13.51], [9.93, 1.07, 6.4], [10.39, 10.8, 3.07]]}}, "density": {"method": "The volume that VASP's r²SCAN+rVV10 gave after the learned potential's quench.", "known_error": "It was about 4% under the measured density in 32 chalcogenide glasses and films.", "g_per_cm3": 4.51}, "thermal_conductivity": {"method": "Calculated by the harmonic theory of Allen and Feldman, in r²SCAN+rVV10 without spin, by our plane-wave PAW DFT code. That relaxed the cell's atoms again at its volume, to 0.003 eV/Å, and found its force constants by perturbation theory, at 300 eV and Γ. They were interpolated to 4×4×4 wavevectors, with the long-ranged forces of the Born charges. A mode's diffusivity sums its couplings to the others by the heat flux, and we gave that sum's delta function a Gaussian's standard deviation of 0.35 meV, which is four spacings of the lower half of the modes. The modes have Bose–Einstein statistics, and the structure is frozen at every temperature. Anharmonicity, the long free paths of sound waves, any electrons' heat and a film's interfaces are left out.", "known_error": "It usually reads low, and it failed its check on changes. For about 35 chalcogenide glasses and films at room temperature, it gave a median of about 0.75 of the measured value, and 0.6 to 1.15 for eight in ten. Most bulk selenides read about 0.7, as did Ge₂Sb₂Te₅, the best-measured film, while one laboratory's films and two Te-rich glasses mostly read high. It followed the changes among bulk Ge–Ga–Se glasses, but among like tellurides it did worse than assuming none. Other temperatures are unchecked, and many such glasses soften or crystallise below 600 K.", "at_300_k_w_per_m_k": 0.13, "along_x_y_and_z_at_300_k_w_per_m_k": [0.134, 0.127, 0.131], "by_temperature_w_per_m_k": {"100 K": 0.122, "150 K": 0.127, "200 K": 0.129, "250 K": 0.13, "300 K": 0.13, "400 K": 0.131, "500 K": 0.131, "600 K": 0.132}}, "dielectric_response": {"method": "Perturbation theory in r²SCAN+rVV10 by our DFT code, on one shifted k-point, with the ions' part from the harmonic modes at Γ. One soft mode can dominate that part in a cell.", "known_error": "These weren't checked against measurements, and defect levels in a quenched cell's gap can inflate them. In 99 chalcogenide cells the electronic constant was a median 6% above that of a method in VASP, and the static one 9%.", "electronic_dielectric_constant": 8.04, "static_dielectric_constant": 11.4, "mean_born_charges_e": {"Ge": 2.44, "Sb": 2.48, "Se": -0.5}}, "run_times": ["r²SCAN+rVV10 relaxation, perturbation theory with a field and Allen–Feldman sums in our DFT code (100 atoms): 1,181 s on 16 vCPUs (AMD EPYC)."]}